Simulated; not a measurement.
{"material": "amorphous Hf₇₂Sr₂₈ oxynitride with 18% N", "nominal_atomic_percent": {"Hf": 27.93, "N": 11.02, "O": 50.19, "Sr": 10.86}, "how_its_cells_were_made": "The learned potential PET-MAD-S 1.6 cooled 6 melts of about 100 atoms (starting temperature 4500 K) at 99 K/ps, with its pressure corrected to DFT's, to 45% of their starting temperature, and then to 300 K in a few ps. VASP, in r²SCAN+rVV10 without spin, then relaxed each glass's atoms and volume at 0 K. Springs kept the hot anions from pairing. So fast a quench leaves more disorder than a real glass has, and the composition may really crystallise or unmix.", "cells": 6, "density": {"method": "The volume that VASP's r²SCAN+rVV10 gave after the learned potential's quench.", "known_error": "It was 4% from the measured density (root mean square) in 45 oxide glasses and dense films.", "g_per_cm3": 8.03}, "thermal_conductivity": {"method": "Calculated by the harmonic theory of Allen and Feldman, in r²SCAN+rVV10 without spin, by our plane-wave PAW DFT code. That relaxed each cell's atoms again at its volume, to 0.003 eV/Å, and found its force constants by perturbation theory, at 500 eV and Γ. They were interpolated to 4×4×4 wavevectors, with the long-ranged forces of the Born charges. A mode's diffusivity sums its couplings to the others by the heat flux, and we gave that sum's delta function a Gaussian's standard deviation of 0.95 to 1 meV, which is four spacings of the lower half of the modes. The modes have Bose–Einstein statistics, and the structure is frozen at every temperature. Anharmonicity, the long free paths of sound waves, any electrons' heat and a film's interfaces are left out.", "known_error": "It usually reads low, and it failed its check on films. For about 55 bulk oxide glasses at room temperature, it gave a median 0.8 of the measured value, and 0.65 to 1.1 for eight in ten. About a quarter of those were measured as diffusivities, which we multiplied by our own heat capacities. For 19 oxide and nitride films the median was 0.8 too, but that range was 0.5 to 1.6, and it predicted the changes between one laboratory's films no better than assuming none. In–Zn and In–Ga–Zn oxides read 0.45 to 0.75, and no oxide of Hf or Zr could be checked. Other temperatures are nearly unchecked, and the cold values can be much lower still, as Si₃N₄'s was at 100 K.", "numerical_tests": "In tests on three to fourteen oxide cells each, other k-points, a higher cutoff or HSE06 moved the value at 300 K by under 2%. Twice the atoms moved Al₂O₃'s by 2%, and SiO₂'s by −1 ± 8%. VASP's force constants, with our own sum, agreed within 3% in two cells.", "at_300_k_w_per_m_k": 0.712, "its_standard_error_over_the_cells": 0.009, "by_cell_at_300_k_w_per_m_k": {"1": 0.747, "2": 0.676, "3": 0.722, "4": 0.71, "5": 0.707, "6": 0.708}, "thermal_diffusivity_at_300_k_mm2_per_s": 0.313, "by_temperature_w_per_m_k": {"100 K": 0.395, "150 K": 0.516, "200 K": 0.604, "250 K": 0.667, "300 K": 0.712, "400 K": 0.767, "500 K": 0.797, "600 K": 0.815}}, "minimum_thermal_conductivity": {"method": "Cahill and Pohl's formula, for comparison, with the speeds of sound from Voigt's averages of VASP's r²SCAN+rVV10 elastic constants. For those a learned potential proposed how the ions follow a strain.", "known_error": "For about 75 oxides and nitrides, the value at 300 K was a median 1.0 times the measured one, and 0.7 to 1.6 for eight in ten. Such cells' Young's moduli average about a fifth under the measured ones, so the speeds are probably a tenth low.", "longitudinal_and_transverse_speeds_km_per_s": [4.38, 2.23], "at_300_k_w_per_m_k": 0.77, "at_high_temperature_w_per_m_k": 0.84}, "thermodynamics": {"method": "Our harmonic sums over the same r²SCAN+rVV10 modes of our DFT code, at constant volume.", "known_error": "They weren't checked against measurements. They leave out anharmonicity, expansion, the glass transition and the configurational entropy.", "heat_capacity_j_per_g_k": {"100 K": 0.133, "150 K": 0.188, "200 K": 0.23, "250 K": 0.261, "300 K": 0.283, "400 K": 0.312, "500 K": 0.327, "600 K": 0.337}, "vibrational_entropy_at_300_k_j_per_k_and_mole_of_atoms": 22.7, "zero_point_energy_mev_per_atom": 62.2}, "vibrations": {"method": "Our sums over the same harmonic r²SCAN+rVV10 modes and Allen–Feldman diffusivities of our DFT code, with the cells pooled. A participation ratio is 1 where all atoms share a mode's energy equally.", "known_error": "They weren't checked against measurements. In four cells of various glasses, VASP's wavenumbers agreed within about 5 cm⁻¹ (root mean square). So small a cell describes the lowest band poorly, and overstates a localised mode's participation ratio.", "columns": ["per cent of the modes", "their mean diffusivity in mm²/s", "per cent of the conductivity at 300 K", "their mean participation ratio at Γ", "per cent of the infrared intensity at Γ, by the Born charges of every cell"], "by_wavenumber_per_cm": {"0 to 50": [2.8, 0.7, 7.9, 0.2, 0.3], "50 to 100": [10.2, 0.45, 18.6, 0.27, 0.9], "100 to 150": [12.4, 0.367, 18.1, 0.29, 2.0], "150 to 200": [10.5, 0.308, 12.4, 0.32, 3.6], "200 to 250": [8.0, 0.209, 6.2, 0.32, 5.2], "250 to 300": [6.1, 0.209, 4.5, 0.27, 10.6], "300 to 350": [6.6, 0.263, 5.8, 0.27, 14.0], "350 to 400": [6.2, 0.278, 5.4, 0.27, 13.1], "400 to 450": [6.2, 0.279, 5.1, 0.26, 10.5], "450 to 500": [6.1, 0.259, 4.3, 0.25, 10.6], "500 to 550": [6.2, 0.256, 3.9, 0.24, 9.8], "550 to 600": [5.6, 0.254, 3.2, 0.23, 7.8], "600 to 650": [3.4, 0.254, 1.8, 0.22, 4.8], "650 to 700": [2.9, 0.273, 1.4, 0.21, 2.1], "700 to 750": [3.2, 0.205, 1.1, 0.18, 1.9], "750 to 800": [1.9, 0.102, 0.3, 0.1, 1.3], "800 to 850": [1.2, 0.06, 0.1, 0.05, 0.9], "850 to 900": [0.3, 0.026, 0.0, 0.03, 0.4], "900 to 950": [0.1, 0.097, 0.0, 0.01, 0.1]}}, "dielectric_response": {"method": "Perturbation theory in r²SCAN+rVV10 by our DFT code, on a shifted 2×2×2 mesh, with the ions' part from the harmonic modes at Γ. One soft mode can dominate that part in a cell, so these are medians over every cell.", "known_error": "These weren't themselves checked against measurements. In 356 oxide cells both constants were a median 2% above those of a method in VASP, whose static constant erred by about 25% against measured oxides. That one was 1.6 to 1.8 times too high for five of nine films with much La or Zr, and only 0.4 to 0.6 of the four highest measured constants, those of Nb₂O₅, SrTa₂O₆, LaLuO₃ and a bismuth borate.", "electronic_dielectric_constant": 4.33, "static_dielectric_constant": 18.7, "mean_born_charges_e": {"Hf": 4.57, "N": -2.98, "O": -2.46, "Sr": 2.62}}, "run_times": ["r²SCAN+rVV10 relaxation, perturbation theory with a field and Allen–Feldman sums in our DFT code, 6 runs (96 to 103 atoms): 840 to 1,093 s each on 16 vCPUs (AMD EPYC)."]}